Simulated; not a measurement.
{"formula": "Y2Co5Ni12", "space_group": "R-3m", "property": "magnetic ground state among collinear orders", "method": {"name": "r²SCAN", "program": "dft", "known_error": "On metals of V to Ni other than oxides and halides in our tests, it told rightly whether a magnet has a net moment or is an antiferromagnet in 82 of 96, made strong magnets' net moments 14% too large on average, and gave moments to 13 of 22 that have no magnetic order. Its competing phases and elements may have used any of our builds. Put on one zero, their energies agreed within 0.13 meV per atom in nine of ten, but about one magnetic run in fifty ended in another state."}, "notes": ["The moments are spins alone, and a site's is that within a sphere whose radius is about 0.4 of its atom's shortest bond.", "A label such as Co1 counts that element's sites, in the structure's order.", "Moments that are too large can reverse the polarisation's sign, as they do in iron.", "r²SCAN puts the magnetic metals Cr, Fe and Co too low in energy beside many of their compounds, so one that has been made can seem unstable, most of all where that element is among its competing phases.", "In our tests r²SCAN made most magnetic metals' net moments too large, a few by over half. A weak moment can be several times too large, and even a large one may not be real."], "caution": "Some of these results are doubtful; see the notes after them.", "structure": {"cell": {"a": 8.249, "c": 11.982}, "sites": [["Y", "6c", 0, 0, 0.3463], ["Co", "6c", 0, 0, 0.098], ["Co", "9d", 0.5, 0, 0.5], ["Ni", "18f", 0.2927, 0, 0], ["Ni", "18h", 0.164, 0.836, 0.18]], "relaxed_in": "r²SCAN", "starting_structure": "a calculated one from the Alexandria database"}, "values": {"magnetic_order": "ferromagnetic", "kind_of_order_is_decided_in_this_method": true, "net_moment_μB_per_formula_unit": 15.27, "magnetisation_T": 0.76, "site_moments_μB": {"Y": -0.14, "Co1": 1.96, "Co2": 1.96, "Ni1": 0.68, "Ni2": 0.59}, "spin_polarisation_at_fermi_level_percent": -63, "list_of_orders": [{"order": "parallel spins", "energy_meV_per_magnetic_atom": 0}, {"order": "spins opposed in all of the Co1–Co1 pairs at 2.35 Å, half of the Co1–Co2 pairs at 2.52 Å and none of the Co2–Co2 pairs at 4.12 Å", "energy_meV_per_magnetic_atom": 46}, {"order": "spins opposed in all of the Co1–Co1 pairs at 2.35 Å, none of the Co1–Co2 pairs at 2.52 Å and none of the Co2–Co2 pairs at 4.12 Å", "energy_meV_per_magnetic_atom": 60}]}, "ground_state": {"method": "r²SCAN", "program": "dft", "energy_above_hull_meV_per_atom": 37}, "notes_on_the_results": {"notes": ["By their coarse meshes of k-points, the list's energies can be several meV off.", "The polarisation is averaged over about 0.1 eV, and is negative since it favours the minority spin.", "This is the lowest state found from 12 collinear starts. The list's distances and energies, per Co or Ni atom, are from rougher runs with fewer k-points, on the structure relaxed from parallel spins. With the two compared states relaxed and with the full k-points, the best other state lies 43 meV per Co or Ni atom higher. The list leaves out further states, from +64 up."]}}